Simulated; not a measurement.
{"formula": "C14H19NO2", "space_group": "P2_1", "property": "relaxed structure and formation energy", "method": {"name": "r²SCAN+rVV10", "program": "dft", "known_error": "On molecular and organic crystals with hydrogen in our tests, none with a Hubbard U, it put 14 formation energies 0.1 eV per atom below their measured enthalpies, and made volumes 5% too small, on average. Its competing phases and elements may have used any of our builds. Put on one zero, their energies agreed within 0.13 meV per atom in nine of ten, but about one magnetic run in fifty ended in another state."}, "notes": ["The hull is built from a list of measured and predicted phases of these elements, in the same method. Most of those were relaxed by a learned potential and then loosely by DFT, which in a few left the potential's cell as it was.", "The formation energy leaves out zero-point energy, which matters with so much hydrogen, and in our tests those of compounds rich in N–H bonds lay 0.06 to 0.19 eV per atom below their measured enthalpies.", "The cohesive energy is relative to free atoms, and not to free molecules.", "An organic compound can lie far above the hull and still keep, since its bonds change only over high barriers.", "The groups are judged by their atoms' distances, and leave out bonds to metals.", "A label such as C1 counts that element's sites, in the structure's order.", "The formation energy is relative to graphite, H₂ molecules, O₂ molecules and N₂ molecules.", "Our list of phases has no other structure of this formula, so none was compared.", "In a crystal of molecules, the gap in r²SCAN+rVV10 was typically 35 to 45% narrower than by G₀W₀ in our tests."], "structure": {"cell": {"a": 8.151, "b": 9.436, "c": 8.677, "beta": 110.59}, "sites": [["C", "2a", 0.023, 0, 0.4123], ["C", "2a", 0.0596, 0.5688, 0.4786], ["C", "2a", 0.1684, 0.6937, 0.2256], ["C", "2a", 0.2009, 0.2144, 0.1407], ["C", "2a", 0.2032, 0.6501, 0.5262], ["C", "2a", 0.2208, 0.0751, 0.0976], ["C", "2a", 0.249, 0.3244, 0.0588], ["C", "2a", 0.3018, 0.6883, 0.7029], ["C", "2a", 0.2834, 0.7063, 0.4059], ["C", "2a", 0.2886, 0.0467, 0.9749], ["C", "2a", 0.3164, 0.298, 0.9352], ["C", "2a", 0.3373, 0.1578, 0.8932], ["C", "2a", 0.4444, 0.2073, 0.6637], ["C", "2a", 0.4638, 0.6338, 0.4393], ["H", "2a", 0.0136, 0.8846, 0.4201], ["H", "2a", -0.0033, 0.5459, 0.3483], ["H", "2a", 0.0389, 0.5293, 0.7169], ["H", "2a", 0.0449, 0.7498, 0.2009], ["H", "2a", 0.1631, 0.025, 0.4513], ["H", "2a", 0.1491, 0.2374, 0.2374], ["H", "2a", 0.1367, 0.5837, 0.1896], ["H", "2a", 0.1844, -0.0123, 0.16], ["H", "2a", 0.2168, 0.6938, 0.7757], ["H", "2a", 0.2353, 0.4331, 0.0922], ["H", "2a", 0.2335, 0.7384, 0.1458], ["H", "2a", 0.367, 0.7906, 0.7104], ["H", "2a", 0.3143, 0.8184, 0.4351], ["H", "2a", 0.3055, 0.9379, 0.9422], ["H", "2a", 0.3518, 0.3839, 0.871], ["H", "2a", 0.4052, 0.6112, 0.7624], ["H", "2a", 0.4272, 0.435, 0.4906], ["H", "2a", 0.4419, 0.0195, 0.7657], ["H", "2a", 0.4542, 0.1517, 0.4314], ["O", "2a", 0.4104, 0.3351, 0.6476], ["O", "2a", 0.4481, 0.4882, 0.4013], ["N", "2a", 0.4099, 0.1224, 0.774]], "relaxed_in": "r²SCAN+rVV10", "before_relaxation": {"source": "a measured one from the Crystallography Open Database", "space_group": "P2_1", "cell": {"a": 8.413, "b": 9.704, "c": 8.675, "beta": 110.05}, "sites": [["C", "2a", 0.0157, 0, 0.4178], ["C", "2a", 0.0729, 0.5649, 0.4777], ["C", "2a", 0.1797, 0.6974, 0.2275], ["C", "2a", 0.2041, 0.2168, 0.1334], ["C", "2a", 0.205, 0.6485, 0.5257], ["C", "2a", 0.2316, 0.0827, 0.099], ["C", "2a", 0.2445, 0.3211, 0.0461], ["C", "2a", 0.2855, 0.6939, 0.701], ["C", "2a", 0.2883, 0.7042, 0.4093], ["C", "2a", 0.2997, 0.0529, 0.9783], ["C", "2a", 0.3121, 0.2941, 0.9236], ["C", "2a", 0.3408, 0.1586, 0.8905], ["C", "2a", 0.446, 0.202, 0.6591], ["C", "2a", 0.4599, 0.6312, 0.4402], ["H", "2a", 0.001, 0.9018, 0.4169], ["H", "2a", 0.0302, 0.5442, 0.3663], ["H", "2a", 0.0311, 0.5348, 0.6922], ["H", "2a", 0.0729, 0.7415, 0.2109], ["H", "2a", 0.1342, 0.0215, 0.4616], ["H", "2a", 0.1587, 0.2369, 0.2146], ["H", "2a", 0.1611, 0.6029, 0.1936], ["H", "2a", 0.2044, 0.0114, 0.1571], ["H", "2a", 0.2112, 0.6733, 0.7607], ["H", "2a", 0.2262, 0.412, 0.0696], ["H", "2a", 0.2369, 0.7438, 0.1638], ["H", "2a", 0.3062, 0.7913, 0.7044], ["H", "2a", 0.313, 0.8017, 0.4365], ["H", "2a", 0.318, 0.9617, 0.956], ["H", "2a", 0.3376, 0.3658, 0.8649], ["H", "2a", 0.3907, 0.646, 0.75], ["H", "2a", 0.4176, 0.4467, 0.4664], ["H", "2a", 0.442, 0.0439, 0.77], ["H", "2a", 0.4725, 0.1385, 0.443], ["O", "2a", 0.4069, 0.3235, 0.6374], ["O", "2a", 0.4404, 0.4905, 0.3959], ["N", "2a", 0.415, 0.1223, 0.7724]]}}, "values": {"formation_energy_eV_per_atom": -0.191, "energy_above_hull_meV_per_atom": 137, "cohesive_energy_eV_per_atom": 4.71, "band_gap_eV": 3.62, "gap_is_direct": false, "least_direct_gap_eV": 3.65, "density_g_per_cm3": 1.24, "volume_Å3_per_atom": 8.68, "magnetic_order": "none", "covalent_groups_of_non_metals_per_formula_unit": {"C14H19NO2": 1}, "dimensions_of_bonding": 0, "is_polar": true, "nearest_neighbours_Å": {"H–O": 0.99, "H–N": 1.01, "C–H": 1.08, "C–O": 1.23, "C–C": 1.34}, "neighbours": {"C1, C3 and C8": "3 H at 1.09 to 1.10 Å and 1 C at 1.49 to 1.52 Å", "C2, C4, C6, C7, C10 and C11": "1 H at 1.08 to 1.09 Å and 2 C at 1.34 to 1.49 Å (C–C–C 119 to 127°)", "C5": "3 C (1 at 1.34, 1 at 1.50 and 1 at 1.51 Å)", "C9": "1 H at 1.10 Å and 3 C (1 at 1.51, 1 at 1.52 and 1 at 1.55 Å)", "C12": "2 C at 1.40 Å and 1 N at 1.40 Å", "C13": "1 O at 1.23 Å, 1 N at 1.35 Å (O–C–N 124°) and 1 C at 1.52 Å", "C14": "1 H at 1.10 Å, 1 O at 1.41 Å and 2 C at 1.52 and 1.55 Å", "H1, H2, H3, H4, H5, H6, H7, H8, H9, H10, H11, H12, H13, H14, H15, H16 and H19": "1 C at 1.08 to 1.10 Å", "H17": "1 O at 0.99 Å, facing 1 O at 1.70 Å (O–H···O 174°)", "H18": "1 N at 1.01 Å, facing 1 O at 1.98 Å (N–H···O 113°)", "O1": "1 C at 1.23 Å", "O2": "1 H at 0.99 Å and 1 C at 1.41 Å", "N": "1 H at 1.01 Å and 2 C at 1.35 and 1.40 Å (C–N–C 129°)"}, "lowest_mixture_of_other_formulas": [{"formula": "CH4", "space_group": "I-43m", "share_of_atoms": 0.417, "formation_energy_eV_per_atom": -0.258, "structure_is_from": "the Materials Project"}, {"formula": "C", "share_of_atoms": 0.306}, {"formula": "NH3·H2O", "space_group": "Pbca", "share_of_atoms": 0.194, "formation_energy_eV_per_atom": -0.675}, {"formula": "H2O", "space_group": "R-3", "share_of_atoms": 0.083, "formation_energy_eV_per_atom": -1.067, "structure_is_from": "the Materials Project"}], "energy_above_that_mixture_meV_per_atom": 137}, "measured": ["The calculation began from the structure of COD 4111748 (Journal of the American Chemical Society, 2005, doi:10.1021/ja0522130)."], "notes_on_the_results": {"notes": ["DFT reaches this structure both by itself and after a learned potential has taken the relaxation's first steps. No distortion of lower symmetry was looked for, except any that an order of spins or orbitals brings, so the crystal may be unstable against one.", "Its volume ends 6% smaller than in the measured structure from which it began. The calculation leaves out thermal and zero-point expansion.", "The strongest bonds, judged by their lengths, form separate C₁₄H₁₉O₂N groups, and the shortest contact between those is H–O at 1.70 Å. Between atoms other than H it is O–O at 2.69 Å.", "No moments survive from a start with parallel spins.", "The band gap is indirect, from the zone-boundary point k = (0.5, 0, 0) to the zone-boundary point k = (0.5, 0.5, −0.5). The least direct gap lies at the zone-boundary point k = (0.5, 0, −0.5). Here k is in the reciprocal axes of the conventional cell."]}, "run_times": {"relaxation_and_ground_state": ["The learned potential PET-MAD, first guess at the structure, which DFT may not use (72 atoms): 33 s on 4 vCPUs (Intel Xeon).", "r²SCAN+rVV10 single point, 2 runs (72 atoms, 16 k-points, spin-polarised): 18 to 20 s each on 16 vCPUs (AMD EPYC).", "r²SCAN+rVV10 relaxation, 4 runs (72 atoms): from 15 s (8 k-points, 13 steps) to 53 s (12 k-points, 8 steps) on 16 vCPUs, summing to 2.2 min.", "r²SCAN+rVV10 single point with band energies, 2 runs (72 atoms, 16 k-points): 27 s (bands at 46 k-points) and 85 s (bands at 70 k-points) on 16 vCPUs.", "Together these used 77 vCPU-minutes."]}}